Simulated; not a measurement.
{"formula": "LaYCu2O2Te2", "space_group": "P4mm", "property": "second-order optical susceptibility", "method": {"name": "r²SCAN perturbation theory to third order, for the electrons at low frequency with the ions held", "program": "The DFT code, with our own scripts for the figures over directions", "known_error": "In our tests on CdTe, ZnGeP₂, GaAs and ZnO, whose gaps in r²SCAN are under 1.5 eV, the largest entries were 1.2, 1.2, 1.35 and 3.2 times those measured with infrared light (ZnO's by Zu et al., arXiv:2304.14532), and a smaller entry was far rougher."}, "notes": ["The response has local fields but no excitons, and keeps r²SCAN's own gap, which is about 1.5 eV on its k-mesh, though a mesh can miss the band edges.", "d is half of χ⁽²⁾, in Voigt's notation with x, y and z along a, b and c. Symmetry, and Kleinman's at low frequency, gives the entries that aren't listed, and all change sign in the inverted crystal.", "A powder's d is Kurtz and Perry's root mean square over orientations, which ignores phase matching. The largest d is a size, without its sign.", "Miller's ratio is the powder's d over the cube of the mean linear susceptibility.", "Copper's filled 3d levels lie too high in r²SCAN, which often makes the gap far too narrow, so the electrons' response may be several times too large.", "The values leave out spin–orbit coupling.", "The remaining notes are on the crystal's structure and ground state.", "r²SCAN puts Cu's and Ag's filled d levels too high, so such a compound's gap is typically 0.6 to 1.1 eV too narrow, and can close.", "With spin–orbit coupling a gap in r²SCAN is usually too narrow, so it needn't be nearer the real one than the gap without."], "caution": "The crystal's structure or ground state is in some doubt; see the notes after the results.", "structure": {"cell": {"a": 4.079, "c": 9.401}, "sites": [["La", "1a", 0, 0, 0], ["Y", "1b", 0.5, 0.5, 0.24], ["Cu", "2c", 0.5, 0, 0.6211], ["O", "2c", 0.5, 0, 0.1323], ["Te", "1a", 0, 0, 0.4416], ["Te", "1b", 0.5, 0.5, 0.7997]], "relaxed_in": "r²SCAN", "starting_structure": "a calculated one from the Open Quantum Materials Database"}, "values": {"powder_d_pm_per_V": 5.75, "largest_d_with_pump_and_harmonic_polarised_alike_pm_per_V": 6.25, "light_polarised_for_that_d": "at θ = 59° from z, at any φ", "d_pm_per_V": {"d31": -6.12, "d33": 5.15}, "refractive_indices_for_light_polarised": {"across c": 2.909, "along c": 2.699}, "miller_ratio_pm_per_V": 0.016}, "ground_state": {"method": "r²SCAN", "program": "dft", "energy_above_hull_meV_per_atom": 38, "magnetic_order": "none"}, "notes_on_the_results": {"notes": ["The remaining notes are on the crystal's structure and ground state.", "In a separate calculation of its elastic constants at 0 K, a strain lowered the structure's energy, so it came out mechanically unstable. These values are for it undistorted."]}, "run_times": {"this_property": ["r²SCAN DFPT Raman tensors and χ⁽²⁾ with their ground state (8 atoms, 108 k-points, 324-point k-mesh for the density and further k-points of its own for the field's response): 4.7 min on 16 vCPUs (AMD EPYC)."]}}